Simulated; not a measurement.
{"formula": "Ba2Mg(BO3)2", "space_group": "R-3m", "property": "surface energy and band edges", "of": {"face": "(0 1 -1 8)", "termination": "2 O, with B at 0.27 Å beneath it as cut"}, "method": {"name": "r²SCAN on a slab, with HSE06 for the band edges that are marked so", "program": "dft", "known_error": "In our tests on ten faces, ionisation energies were on average 0.4 eV off in HSE06 and 0.8 in r²SCAN, and up to 1.1 and 1.7 too low (MgO), and seven faces' affinities 0.3 and 0.4 eV off on average, and up to 0.9 and 1.2; the surface energy is untested."}, "notes": ["The band edges are the crystal's own, and leave out the face's states in the gap.", "The cut breaks 19.3 Ba–O (2.74 to 2.98 Å) and 2.8 Mg–O (2.12 Å) bonds per nm², besides 8.3 Ba–O (3.37 Å) contacts, for the two new faces together.", "The slab is bare and stoichiometric. A learned potential (PET-OMat) chose its cut and starting positions, from which r²SCAN relaxed it, with its middle held. A reconstruction may have been missed.", "The remaining notes are on the crystal's structure and ground state.", "The gap in r²SCAN is typically 20 to 30% too narrow, by our tests."], "caution": "Some of these results are doubtful; see the notes after them.", "values": {"surface_energy_J_per_m2": 0.65, "ionisation_energy_eV": 4.76, "electron_affinity_eV": -0.84, "ionisation_energy_hse06_eV": 5.56, "electron_affinity_hse06_eV": -1.05, "gap_at_face_eV": 3.39, "filled_surface_states_above_valence_top_eV": 0.43, "empty_surface_states_below_conduction_bottom_eV": 1.78, "tensile_surface_stress_averaged_over_directions_N_per_m": 0.2, "outer_atoms_move_out_from_slab_middle_A": {"O": -0.36}}, "structure": {"cell": {"a": 5.352, "c": 16.563}, "sites": [["Ba", "6c", 0, 0, 0.2238], ["Mg", "3a", 0, 0, 0], ["B", "6c", 0, 0, 0.4101], ["O", "18h", 0.1495, 0.8505, 0.5908]], "relaxed_in": "r²SCAN", "starting_structure": "a measured one from the Crystallography Open Database", "slab": {"atoms": 99, "thickness_A": 17.0, "surface_cell": {"a": 5.35, "b": 13.54, "gamma": 90.0}}}, "ground_state": {"method": "r²SCAN", "program": "dft", "energy_above_hull_meV_per_atom": 0, "magnetic_order": "none"}, "notes_on_the_results": {"notes": ["The lowest of the face's empty states lies only 0.94 eV under the vacuum level, and so may reach well outside the face."]}, "run_times": {"this_property": ["The learned potential PET-OMat, first guess at the structure, which DFT may not use (11 atoms): 10 s on 4 vCPUs (AMD EPYC).", "The learned potential PET-OMat, screening and relaxations of candidate slabs, 3 runs (at most 128 atoms): from 1.7 min (1 face) to 7.6 min (12 faces) on 16 vCPUs (AMD EPYC), summing to 12 min.", "r²SCAN relaxation in a fixed cell (22 atoms, 9 k-points, cell with vacuum, 4 steps): 15 s on 4 vCPUs (AMD EPYC).", "r²SCAN relaxation in a fixed cell, 5 runs (cell with vacuum): from 8 s (33 atoms, 9 k-points, 4 steps) to 72 s (99 atoms, 6 k-points, 7 steps) on 16 vCPUs (AMD EPYC), summing to 2.9 min.", "r²SCAN single point, 7 runs: from 5 s (11 atoms, 80 k-points) to 34 s (66 atoms, 3 k-points, cell with vacuum) on 4 vCPUs (AMD EPYC), summing to 1.7 min.", "r²SCAN single point, 5 runs (cell with vacuum): from 10 s (44 atoms, 9 k-points) to 37 s (99 atoms, 8 k-points) on 16 vCPUs (AMD EPYC), summing to 1.9 min.", "r²SCAN single point with band energies, 3 runs (cell with vacuum): from 10 s (33 atoms, 16 k-points, bands at 12 k-points) to 81 s (99 atoms, 8 k-points, bands at 18 k-points) on 16 vCPUs (AMD EPYC), summing to 2.3 min.", "r²SCAN single point with band energies, 2 runs (11 atoms, bands at 1 k-point): 6 s (50 k-points) and 7 s (4×4×4 k-mesh) on 4 vCPUs (AMD EPYC).", "HSE06 single point with band energies (11 atoms, 50 k-points, bands at 1 k-point): 11 s on 16 vCPUs (AMD EPYC).", "HSE06 single point, 3 runs (cell with vacuum): from 34 s (22 atoms, 9 k-points) to 16 min (66 atoms, 3 k-points) on 16 vCPUs (AMD EPYC), summing to 29 min.", "Together these used 13 vCPU-hours.", "These runs were for 3 cuts of its faces together."]}}